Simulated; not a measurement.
{"formula": "Pt2CuB", "space_group": "Cmcm", "property": "orbital make-up of the electronic states", "method": {"name": "r²SCAN, with Löwdin's projections of the states", "program": "our DFT code", "known_error": "In our tests on 61 crystals, our DFT code and VASP agreed within 0.05 eV on a centre and 1 point on a share nine times in ten, but another choice of orbitals often changes a share by 10 to 60% of itself, and typically moves a centre by 0.1 eV, or by 0.3 for an early metal's d and 0.7 for a metal's p."}, "notes": ["Our DFT code projects the states on free atoms' orbitals, made orthogonal by Löwdin's method, and our own script averages over energy, so counts and shares are approximate.", "A shell's centre is the mean energy of the middle 80% of its filled states, over all its element's atoms, and its marks are the means around their 10% and 90% points. Its count includes its share of the bonds, so a formally empty shell has one too.", "Energies are from the Fermi level, and states are counted down to −12 eV, or −17 for B 2p. A shell may have gaps between its marks, so its centre is a mean and needn't be a level. Weight in a distant band can pull a mark far out, and the centre too.", "Densities of states are of both spins, and are converged to about 5%, except beside narrow peaks and in dips. Those at the Fermi level are averaged over about 0.1 eV, so beside a steep edge they take in its tail.", "The rest of the states lies in shells that aren't named, such as most elements' outer s, or in no orbital, as between the atoms. Most metals' empty p shells aren't projected on, so their neighbours' counts and shares take in part of that weight.", "These states are calculated without spin–orbit coupling, which would split Pt 5d."], "structure": {"cell": {"a": 3.383, "b": 10.645, "c": 5.512}, "sites": [["Pt", "8f", 0, 0.1419, -0.0014], ["Cu", "4c", 0, 0.5042, 0.25], ["B", "4c", 0, 0.2987, 0.25]], "relaxed_in": "r²SCAN", "starting_structure": "a calculated one from the Open Quantum Materials Database"}, "values": {"filled_shells": {"Pt 5d": {"electrons_per_atom": 8.9, "centre_eV": -4.13, "lower_mark_eV": -6.9, "upper_mark_eV": -1.5}, "Cu 3d": {"electrons_per_atom": 9.7, "centre_eV": -2.85, "lower_mark_eV": -4.8, "upper_mark_eV": -1.5}, "B 2p": {"electrons_per_atom": 2.5, "centre_eV": -5.68, "lower_mark_eV": -7.9, "upper_mark_eV": -1.8}}, "states_at_the_fermi_level_per_eV_per_atom": 0.25, "mean_states_per_eV_per_atom_in_ranges_from_the_fermi_level": {"−1.5 to 0 eV": 0.51, "−0.3 to 0 eV": 0.23, "0 to 0.3 eV": 0.26, "0 to 1.5 eV": 0.29}, "shares_at_the_fermi_level_percent": {"Pt 5d": 41, "B 2p": 19, "Cu 3d": 12, "the rest": 28}, "states_at_the_fermi_level_per_eV_per_atom_of_its_element": {"Pt 5d": 0.21, "Cu 3d": 0.12, "B 2p": 0.19}}, "ground_state": {"method": "r²SCAN", "program": "our DFT code", "energy_above_hull_meV_per_atom": 0, "magnetic_order": "none"}, "notes_on_the_results": {"notes": ["Within 1.5 eV of the Fermi level the density of states, per eV and atom and averaged over about 0.1 eV, is highest (0.93) at −1.20 eV. Within 1.5 eV of the Fermi level it is lowest (0.22) at −0.30 eV."]}, "run_times": {"this_property": ["Our DFT code, r²SCAN single point with density of states (8 atoms, 847 k-points, 4,800-point k-mesh for the density of states): 28 s on 16 vCPUs (AMD EPYC)."]}}